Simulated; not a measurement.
{"formula": "Ca3Ni2Ga4", "space_group": "C2/m", "property": "plasma frequency and Fermi velocity", "method": {"name": "r²SCAN", "program": "The DFT code and BoltzTraP2 26.3.1", "known_error": "In our tests on 28 metals, its plasma frequencies missed the measured ones by 13% in the median and were mostly too high, most of all in the magnets Fe and FeSn, at 1.7 and 2.6 times the measured."}, "notes": ["BoltzTraP2 interpolated the bands from 2664 irreducible k-points. The sums over the Fermi surface are at 300 K, without spin–orbit coupling. The plasma frequency is Drude's, unscreened. All electrons are taken to have one mean free path λ, which isn't calculated. Correlations that make electrons heavier are left out."], "structure": {"cell": {"a": 10.805, "b": 4.16, "c": 8.449, "beta": 106.82}, "sites": [["Ca", "2a", 0, 0, 0], ["Ca", "4i", 0.3812, 0, 0.6235], ["Ni", "4i", 0.3137, 0, 0.2264], ["Ga", "4i", 0.0959, 0, 0.6462], ["Ga", "4i", 0.2827, 0, 0.9276]], "relaxed_in": "r²SCAN", "starting_structure": "a calculated one from the Alexandria database"}, "values": {"plasma_frequency_eV": 3.66, "rms_fermi_velocity_1e5_m_per_s": 4.45, "resistivity_times_mean_free_path_1e-16_ohm_m2": 18.5, "lowest_plasma_frequency_eV": 2.21, "highest_plasma_frequency_eV": 4.34, "resistivity_times_mean_free_path_along_best_axis_1e-16_ohm_m2": 14.0, "resistivity_times_mean_free_path_along_worst_axis_1e-16_ohm_m2": 40.5}, "ground_state": {"method": "r²SCAN", "program": "dft", "energy_above_hull_meV_per_atom": 69, "magnetic_order": "none"}, "notes_on_the_results": {"notes": ["The plasma frequency is 4.34 eV along b, 4.05 at 16° from [101] and 2.21 at 2° from [10−1], with a root mean square of 3.66. On their own k-mesh, these sums have 0.52 states per eV and atom at the Fermi level.", "The resistivity times λ is 14.0 × 10⁻¹⁶ Ω m² along b, 15.2 at 15° from [101] and 40.5 along [10−1], with a harmonic mean of 18.5.", "The remaining notes are on the crystal's structure and ground state.", "Another structure of this formula, one from Alexandria in space group C2/m too but with its atoms arranged differently, lies 20 meV per atom below the crystal."]}, "run_times": {"this_property": ["r²SCAN single point with band energies, 8 runs (9 atoms, 240 k-points): from 12 s (bands at 320 k-points) to 38 s (bands at 853 k-points) on 16 vCPUs, summing to 3.4 min.", "BoltzTraP2, band interpolation and Boltzmann transport, 4 runs (9 atoms): from 4 s (5 bands, 134 irreducible k-points) to 34 s (6 bands, 2,664 irreducible k-points) on 4 vCPUs, summing to 53 s.", "Together these used 58 vCPU-minutes."]}}